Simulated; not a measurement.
{"formula": "Hf4MnZn3", "space_group": "P4/mmm", "property": "magnetic ground state among collinear orders", "method": {"name": "r²SCAN", "program": "dft", "known_error": "On metals of V to Ni other than oxides and halides in our tests, it told rightly whether a magnet has a net moment or is an antiferromagnet in 82 of 96, made strong magnets' net moments 14% too large on average, and gave moments to 13 of 22 that have no magnetic order. Its competing phases and elements may have used any of our builds. Put on one zero, their energies agreed within 0.13 meV per atom in nine of ten, but about one magnetic run in fifty ended in another state."}, "notes": ["The values leave out spin–orbit coupling."], "values": {"magnetic_order": "none", "kind_of_order_is_decided_in_this_method": true, "net_moment_μB_per_formula_unit": 0.0}, "structure": {"cell": {"a": 3.236, "c": 13.121}, "sites": [["Hf", "2g", 0, 0, 0.114], ["Hf", "2g", 0, 0, 0.3717], ["Mn", "1c", 0.5, 0.5, 0], ["Zn", "1d", 0.5, 0.5, 0.5], ["Zn", "2h", 0.5, 0.5, 0.2442]], "relaxed_in": "r²SCAN", "starting_structure": "a calculated one from the Alexandria database"}, "ground_state": {"method": "r²SCAN", "program": "dft", "energy_above_hull_meV_per_atom": 21}, "notes_on_the_results": {"notes": ["This is the lowest state found from 11 collinear starts. With the two compared states relaxed and with the full k-points, this state lies 155 meV per Mn below parallel spins."]}}